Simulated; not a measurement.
{"formula": "C14H8Cu2N6O", "space_group": "C2/c", "property": "self-trapping of a carrier as a small polaron", "of": {"carrier": "hole"}, "method": {"name": "r²SCAN+rVV10 supercell at one k-point, searched from several distortions in PBEsol, with the carrier's self-interaction avoided by taking its energy from an orbital of the distorted, neutral cell and its forces from a run with a twentieth of it", "program": "VASP 6.6.1, with our DFT code for the permittivities", "known_error": "In 34 cases in oxides and halides, of which only three were free holes, it agreed with measurement on whether a carrier traps itself."}, "notes": ["A starting distortion around a single atom was calculated for Cu and N, and for no other element.", "Only a few of the crystal's bonds and sites were distorted, so a trap elsewhere isn't ruled out.", "The remaining notes are on the crystal's structure and ground state.", "r²SCAN+rVV10 puts Cu's and Ag's filled d levels too high, so such a compound's gap is typically 0.6 to 1.1 eV too narrow, and can close."], "values": {"trapping_energy_eV": 0.0}, "structure": {"cell": {"a": 9.617, "b": 15.542, "c": 9.269, "beta": 108.59}, "sites": [["Cu", "8f", 0.2116, 0.0508, 0.1653], ["C", "8f", 0.0065, 0.2029, 0.4224], ["C", "8f", 0.0482, 0.289, 0.4387], ["C", "8f", 0.0583, 0.3527, 0.1047], ["C", "8f", 0.1155, 0.2908, 0.7831], ["C", "8f", 0.2055, 0.004, 0.4858], ["C", "8f", 0.2043, 0.3282, 0.1619], ["C", "8f", 0.2361, 0.2408, 0.1701], ["O", "4e", 0, 0.7636, 0.25], ["N", "8f", 0.0754, 0.3713, 0.7713], ["N", "8f", 0.1337, 0.1781, 0.1306], ["N", "8f", 0.2067, 0.026, 0.3654], ["H", "8f", 0.0287, 0.4203, 0.0939], ["H", "8f", 0.0862, 0.1511, 0.4526], ["H", "8f", 0.163, 0.3066, 0.4843], ["H", "8f", 0.209, 0.1244, 0.8036]], "relaxed_in": "r²SCAN+rVV10", "starting_structure": "a measured one from the Crystallography Open Database"}, "ground_state": {"method": "r²SCAN+rVV10", "program": "our DFT code", "energy_above_hull_meV_per_atom": 292, "magnetic_order": "none"}, "notes_on_the_results": {"notes": ["The supercell has 124 atoms, and its images lie 9.6 Å apart. In that cell, at one mean-value k-point, away from Γ, VASP relaxed four starting distortions with PBEsol, in which none bound the hole, and then the likeliest of them with r²SCAN+rVV10. In r²SCAN+rVV10, at that k-point, the undistorted cell's highest filled orbital is 83% on Cu, 12% on N and 5% on C, counting only what lies within spheres about the atoms.", "No self-trapped hole was found. From the likeliest starting structure it spread too far to count as localised in both functionals, even when the forces that it exerts on the atoms were artificially increased. So the trapping energy is given as 0. A large polaron, wider than the cell, isn't ruled out.", "The remaining notes are on the crystal's structure and ground state.", "Its volume ends 5% smaller than in the measured structure from which it began. The calculation leaves out thermal and zero-point expansion."]}, "run_times": {"this_property": ["Our DFT code, r²SCAN single point, 2 runs (62 atoms): 11 s (18 k-points) and 20 s (4×4×4 k-mesh) on 16 vCPUs (AMD EPYC).", "Our DFT code, r²SCAN single point with band energies, 3 runs (62 atoms, 32 k-points): from 18 s (bands at 27 k-points) to 33 s (bands at 78 k-points) on 16 vCPUs (AMD EPYC), summing to 74 s.", "Our DFT code, r²SCAN DFPT Γ-point phonons, permittivity and Born charges with their ground state (62 atoms, 32 k-points, further k-points of its own for the field's response): 7.9 min on 16 vCPUs (Intel Xeon)."]}}